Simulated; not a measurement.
{"formula": "Nb2O(PO4)2", "space_group": "Cmce", "property": "orbital make-up of the electronic states", "method": {"name": "r²SCAN, with Löwdin's projections of the states", "program": "our DFT code", "known_error": "In our tests on 61 crystals, our DFT code and VASP agreed within 0.05 eV on a centre and 1 point on a share nine times in ten, but another choice of orbitals often changes a share by 10 to 60% of itself, and typically moves a centre by 0.1 eV, or by 0.3 for an early metal's d and 0.7 for a metal's p."}, "notes": ["Our DFT code projects the states on free atoms' orbitals, made orthogonal by Löwdin's method, and our own script averages over energy, so counts and shares are approximate.", "A shell's centre is the mean energy of the middle 80% of its filled states, over all its element's atoms, and its marks are the means around their 10% and 90% points. Its count includes its share of the bonds, so a formally empty shell has one too.", "What a shell has below the lowest energy that is counted, as in the 2s bands of N, O and F, is left out, so its count can be short.", "Energies are from the valence-band top, and states are counted down to −12 eV. A shell may have gaps between its marks, so its centre is a mean and needn't be a level. Weight in a distant band can pull a mark far out, and the centre too.", "The shares of the highest filled and the lowest empty state are means over any states that are degenerate with them. Those within 0.3 eV can differ, since a flatter band nearby can outweigh that state.", "The rest of the states lies in shells that aren't named, such as most elements' outer s, or in no orbital, as between the atoms. Most metals' empty p shells aren't projected on, so their neighbours' counts and shares take in part of that weight.", "The remaining notes are on the crystal's structure and ground state.", "r²SCAN can choose the wrong magnetic order, or give one to a crystal that really has none."], "caution": "The crystal's structure or ground state is in some doubt; see the notes after the results.", "values": {"filled_shells": {"Nb 4d": {"electrons_per_atom": 2.8, "centre_eV": -5.14, "lower_mark_eV": -9.6, "upper_mark_eV": -0.1}, "P 3p": {"electrons_per_atom": 1.0, "centre_eV": -8.63, "lower_mark_eV": -9.8, "upper_mark_eV": -5.5}, "O 2p": {"electrons_per_atom": 4.9, "centre_eV": -6.31, "lower_mark_eV": -9.7, "upper_mark_eV": -4.0}}, "shares_within_0.3_eV_of_the_valence_band_top_percent": {"Nb 4d": 82, "O 2p": 13, "P 3p": 2, "the rest": 3}, "shares_within_0.3_eV_of_the_conduction_band_bottom_percent": {"Nb 4d": 79, "O 2p": 11, "P 3p": 3, "the rest": 7}, "shares_of_the_highest_filled_state_percent": {"Nb 4d": 78, "O 2p": 18, "P 3p": 1, "the rest": 3}, "shares_of_the_lowest_empty_state_percent": {"Nb 4d": 85, "O 2p": 5, "P 3p": 2, "the rest": 9}}, "structure": {"cell": {"a": 6.542, "b": 8.58, "c": 11.707}, "sites": [["Nb", "8f", 0, 0.2038, 0.0584], ["P", "8f", 0, 0.1061, 0.3513], ["O", "4a", 0, 0, 0], ["O", "8f", 0, 0.0643, 0.6218], ["O", "8f", 0, 0.1346, 0.2245], ["O", "16g", 0.1765, 0.1962, 0.4135]], "relaxed_in": "r²SCAN", "starting_structure": "a calculated one from the Materials Project"}, "ground_state": {"method": "r²SCAN", "program": "our DFT code", "energy_above_hull_meV_per_atom": 73, "magnetic_order": "antiferromagnetic"}, "notes_on_the_results": {"notes": ["The remaining notes are on the crystal's structure and ground state.", "Without a U, the gap in r²SCAN of a compound with moments on an open d shell can be several times too narrow."]}, "run_times": {"this_property": ["Our DFT code, r²SCAN single point with density of states (52 atoms, 60 k-points, 315-point k-mesh for the density of states, spin-polarised): 2.1 min on 16 vCPUs (AMD EPYC)."]}}